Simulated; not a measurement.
{"formula": "K2SrP4O12", "space_group": "I-4", "property": "point defect", "of": {"defect": "Li on Sr's site"}, "method": {"name": "HSE06 supercell at one k-point, with the atoms held where r²SCAN left them after a search in PBEsol, and corrected for its size", "program": "VASP 6.6.1, with our DFT code for the band gap and the permittivities, and pydefect 0.10.1 for the correction", "known_error": "Only two deep acceptors' levels were checked, which were 0.06 and 0.13 eV deeper than measured; it binds localised holes less deeply than our study in r²SCAN, by up to 2 eV in the widest gaps."}, "notes": ["Charges from +1 to −1 were calculated, in a supercell of 76 atoms whose images lie 10.5 Å apart. There, at one k-point, VASP relaxed eight defect structures with PBEsol, and then, with r²SCAN, the best at each charge that the defect held. A relaxation stops, often at its first step in the second functional, once it is predicted to gain under 4 meV more in the first or 8 meV in the second, and that gain is counted. One that runs out of steps may have up to 50 meV left. The size correction (after Kumagai and Oba) uses a static permittivity of 5.5 to 6.1 by axis.", "The remaining notes are on the crystal's structure and ground state.", "The gap in r²SCAN is typically 20 to 30% too narrow, by our tests."], "caution": "Some of these results are doubtful; see the notes after them.", "structure": {"cell": {"a": 7.441, "c": 10.164}, "sites": [["K", "4e", 0, 0, 0.1737], ["Sr", "2c", 0, 0.5, 0.25], ["P", "8g", 0.1586, 0.2193, 0.5338], ["O", "8g", 0.0535, 0.8045, 0.5651], ["O", "8g", 0.1134, 0.6926, 0.0415], ["O", "8g", 0.1887, 0.7521, 0.3369]], "relaxed_in": "r²SCAN", "starting_structure": "a measured one from the Crystallography Open Database"}, "values": {"host_band_gap_eV": 7.64, "stable_charges": [0, -1], "further_charges_may_be_stable": true, "transition_levels": [{"charges": "0/-1", "above_valence_band_eV": 0.9, "below_conduction_band_eV": 6.75}]}, "ground_state": {"method": "r²SCAN", "program": "our DFT code", "energy_above_hull_meV_per_atom": 0, "magnetic_order": "none"}, "notes_on_the_results": {"notes": ["VASP then ran HSE06 on two of the defect's structures and on the perfect cell, with the atoms held. Those are the states that were stable in r²SCAN or might become so, and the hybrid hasn't tested any other charge. The valence-band top is the perfect cell's highest level, moved by r²SCAN's step from its k-point to the true top, and the gap of 7.6 eV is HSE06's by our DFT code.", "As the Fermi level rises through the gap, the defect's charge goes from 0 to −1. (0/−1) lies 0.90 eV above the valence-band top and 6.75 eV below the conduction-band bottom. No positive state was found to be stable in the gap (but no starting structure put a second hole into the first one's distortion).", "Counting from the valence-band top, the study from r²SCAN's energies, in the same gap, has (0/−1) at 2.15 eV.", "At a charge of −1, it has 4 O at 2.03 to 2.16 Å, where Sr had 8 O at 2.50 to 2.69 Å, and lies 1.1 Å off the site. At a charge of 0, with one unpaired electron and 73% of the atoms' spin on one O, it has 4 O at 1.97 to 2.16 Å, where Sr had 8 O at 2.50 to 2.69 Å, and lies 1.1 Å off the site.", "The study in r²SCAN traps a hole 2.15 eV from the valence-band top, at a charge of 0. Methods can differ by half an eV or more on such a carrier, even on one structure.", "Places off the site weren't searched at a charge of −1, and so small an ion may lie lower at one. Only the nearest neighbours are listed, so longer bonds may be left out.", "HSE06 often makes so wide a gap too narrow, by a few tenths of an eV or, in the widest, by over 2 eV, so levels may lie further from one edge or both than is given, and one just inside the true gap may be missed."]}, "run_times": {"this_property": ["Our DFT code, r²SCAN single point (19 atoms, 45 k-points): 7 s on 4 vCPUs (Intel Xeon).", "Our DFT code, HSE06 single point with band energies (19 atoms, 16 k-points, bands at 1 k-point): 42 s on 16 vCPUs (Intel Xeon).", "Our DFT code, r²SCAN single point with band energies (19 atoms, 4×4×4 k-mesh, bands at 4 k-points): 13 s on 4 vCPUs (Intel Xeon).", "Our DFT code, r²SCAN DFPT Γ-point phonons, permittivity and Born charges with their ground state (19 atoms, 45 k-points): 7.2 min on 16 vCPUs (Intel Xeon).", "pydefect, finite-size charge corrections, 17 runs: 2 to 4 s each on 4 vCPUs (AMD EPYC), summing to 48 s.", "Its runs, timed or not, include those on the perfect crystal, and the semilocal search for the defect's structures."]}}